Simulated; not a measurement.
{"material": "amorphous Co₆₄B₁₅Fe₁₂Zr₉", "nominal_atomic_percent": {"B": 15.0, "Co": 64.0, "Fe": 12.0, "Zr": 9.0}, "how_its_cells_were_made": "The learned potential PET-OMat-S 1.0 cooled 4 melts of about 100 atoms (starting temperature 3300 to 3500 K) at 90 to 96 K/ps, with its pressure corrected to DFT's, to 45% of their starting temperature, and then to 300 K in a few ps. VASP, in r²SCAN at one k-point, with collinear spin from a ferromagnetic start, then relaxed each glass's atoms and volume at 0 K. So fast a quench leaves more disorder than a real glass has, and the composition may really crystallise or unmix.", "cell": "Number 3 of 4. One cell's values scatter about the glass's.", "atoms_in_the_cell": {"B": 15, "Co": 63, "Fe": 12, "Zr": 9}, "structure": {"method": "A learned potential's quench, relaxed in r²SCAN by VASP.", "cubic_cell_side_angstrom": 10.35, "positions_angstrom": {"B": [[9.31, 4.63, 3.39], [7.7, 5.51, 9.29], [2.44, 6.3, 0.65], [8.57, 7.94, 1.01], [5.1, 5.5, 6.24], [5.17, 0.57, 3.94], [2.41, 1.17, 8.02], [5.6, 3.04, 8.51], [9.9, 9.17, 0.79], [4.45, 1.36, 0.74], [8.58, 6.79, 10.11], [2.61, 4.55, 0.15], [3.16, 5.34, 3.61], [6.86, 3.56, 7.36], [9.37, 2.71, 9.35]], "Co": [[7.19, 7.9, 2.66], [9.91, 6.93, 8.34], [8.83, 6.47, 4.17], [2.47, 7.82, 9.62], [5.06, 3.53, 10.35], [8.43, 5.19, 7.56], [4.18, 9.75, 0.28], [4.14, 7.49, 0.95], [9.64, 4.59, 5.54], [4.06, 1.08, 6.79], [2.63, 3.37, 3.36], [6.47, 8.6, 0.31], [3.12, 9.72, 8.53], [9.92, 9.09, 7.11], [0.15, 3.02, 3.74], [6.56, 1.53, 7.56], [3.51, 0.96, 2.52], [3.08, 2.81, 0.98], [9.61, 0.73, 3.0], [0.32, 7.28, 0.41], [8.2, 8.84, 4.75], [8.72, 2.89, 7.05], [8.68, 0.82, 8.4], [3.45, 10.11, 4.74], [7.18, 7.33, 8.64], [3.59, 6.39, 7.45], [1.65, 10.27, 6.5], [8.7, 8.97, 9.52], [2.17, 1.02, 10.14], [3.16, 4.71, 5.58], [3.92, 8.82, 2.84], [7.22, 4.97, 3.18], [2.05, 8.18, 4.74], [0.11, 4.08, 8.03], [5.07, 6.65, 2.94], [5.81, 7.48, 6.76], [5.02, 3.49, 6.57], [9.92, 0.84, 0.22], [5.69, 8.77, 4.25], [1.71, 7.93, 7.38], [8.23, 2.97, 4.26], [1.17, 5.51, 4.4], [1.57, 0.99, 4.08], [5.85, 5.23, 8.21], [4.36, 1.45, 9.1], [7.11, 4.64, 5.7], [6.03, 10.22, 5.88], [0.49, 1.63, 8.27], [9.74, 8.25, 2.74], [1.44, 5.66, 9.25], [0.25, 9.52, 4.53], [3.8, 5.01, 1.74], [8.25, 7.17, 6.45], [6.56, 6.68, 4.77], [4.88, 7.74, 9.03], [0.07, 7.35, 5.62], [5.71, 10.21, 2.02], [5.52, 9.78, 8.26], [9.46, 4.94, 10.01], [7.5, 3.5, 9.25], [4.01, 5.71, 9.7], [7.6, 9.34, 7.35], [0.88, 3.16, 10.17]], "Fe": [[6.31, 2.12, 5.23], [3.99, 6.91, 4.98], [0.71, 9.54, 9.19], [7.28, 0.54, 3.62], [3.92, 2.17, 4.78], [8.92, 6.04, 1.85], [3.88, 8.79, 6.59], [1.11, 1.91, 1.9], [8.19, 9.94, 1.6], [5.08, 4.59, 4.25], [2.38, 7.03, 2.68], [1.33, 5.63, 6.8]], "Zr": [[1.38, 2.77, 5.97], [8.73, 3.0, 1.5], [6.74, 1.03, 10.16], [0.94, 4.85, 1.85], [5.61, 2.69, 2.5], [9.12, 0.87, 5.73], [1.65, 9.53, 1.75], [3.06, 3.61, 8.3], [6.33, 5.71, 0.79]]}}, "density": {"method": "The volume that VASP's r²SCAN gave after the learned potential's quench.", "known_error": "Against 31 measured amorphous metals it was 3% high on average, and its root-mean-square error in a change was 9%.", "g_per_cm3": 8.04}}